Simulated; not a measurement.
{"formula": "Mn2FeN2", "space_group": "I4/mmm", "property": "electric field gradients and quadrupole couplings", "method": {"name": "r²SCAN", "program": "dft", "known_error": "In our tests on 74 crystals, none a known magnet or with a U, 83 quadrupole couplings lay typically 10% from the measured ones, but small ones can be far off, and in four salts with nearly degenerate d orbitals Fe's Mössbauer splittings were mostly 1.6 to 3 times too large."}, "notes": ["The gradients are for atoms at rest. Vzz is the tensor's principal value of largest size. A coupling is the size of eQVzz/h, for the isotope's tabulated quadrupole moment Q (Stone, IAEA, INDC(NDS)-0833, 2021).", "The gradients are those of the magnetic state, whose order, uneven filling of the orbitals or slight distortion can give a site a gradient or an asymmetry that the structure's symmetry forbids. Where it makes a site's atoms differ, the largest is given. An NQR line leaves out the hyperfine field of that order, which would split it.", "The remaining notes are on the crystal's structure and ground state.", "r²SCAN can give a metal moments that are too large, or that the real one lacks, and can choose the wrong order.", "r²SCAN's large moments on Mn made several metals' volumes over 5% too large in our tests.", "r²SCAN puts the magnetic metals Cr, Fe and Co too low in energy beside many of their compounds, so this crystal's energy above the hull may be too high."], "caution": "Some of these results are doubtful; see the notes after them.", "values": {"sites": {"Mn": {"Vzz_1e21_V_per_m2": 2.95, "asymmetry": 0.0, "Vzz_axis": "along c (towards a neighbouring N)", "isotope": "55Mn", "quadrupole_coupling_size_MHz": 23.5, "highest_NQR_line_MHz": 7.06}, "Fe": {"Vzz_1e21_V_per_m2": -5.73, "asymmetry": 0.0}, "N": {"Vzz_1e21_V_per_m2": -0.55, "asymmetry": 0.0, "isotope": "14N", "quadrupole_coupling_size_MHz": 0.273, "highest_NQR_line_MHz": 0.205}}}, "structure": {"cell": {"a": 2.942, "c": 11.865}, "sites": [["Mn", "4e", 0, 0, 0.3352], ["Fe", "2a", 0, 0, 0], ["N", "4e", 0, 0, 0.1586]], "relaxed_in": "r²SCAN", "starting_structure": "a calculated one from the Materials Project"}, "ground_state": {"method": "r²SCAN", "program": "dft", "energy_above_hull_meV_per_atom": 8, "magnetic_order": "antiferromagnetic"}, "notes_on_the_results": {"notes": ["By Löwdin's projections, Mn's d orbitals hold 5.42 electrons, and dxy + dx²−y² − (dxz + dyz)/2 − dz² is −0.07, with z along the axis of Vzz. These counts move charge from anions to cations, so they compare only between sites with like neighbours, and to about 0.03 electron. A positive imbalance makes Vzz more positive, but uneven p orbitals, which aren't counted, often outweigh it.", "At Fe and N, a coarser mesh of k-points may change the gradient by up to a quarter, or by 0.04 × 10²¹ V/m² where it is small.", "The remaining notes are on the crystal's structure and ground state.", "The crystal's relaxation began in space group Pmmn with 10 atoms in the primitive cell, and ended within 0.03 Å of the higher symmetry of space group I4/mmm.", "Learned potentials relaxed some other structures of this formula and put them higher, and DFT didn't calculate them, so one may still be lower."]}, "run_times": {"this_property": ["r²SCAN single point with electric field gradients, 2 runs (10 atoms, spin-polarised): 28 s (1,800 k-points) and 43 s (3,920 k-points) on 16 vCPUs (AMD EPYC).", "r²SCAN single point (10 atoms, 864 k-points, spin-polarised): 51 s on 4 vCPUs (AMD EPYC).", "Together these used 22 vCPU-minutes."]}}